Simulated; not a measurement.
{"formula": "Fe2Ni5Pt4", "space_group": "C2/m", "property": "orbital make-up of the electronic states", "method": {"name": "r²SCAN, with Löwdin's projections of the states", "program": "our DFT code", "known_error": "In our tests on 61 crystals, our DFT code and VASP agreed within 0.05 eV on a centre and 1 point on a share nine times in ten, but another choice of orbitals often changes a share by 10 to 60% of itself, and typically moves a centre by 0.1 eV, or by 0.3 for an early metal's d and 0.7 for a metal's p."}, "notes": ["Our DFT code projects the states on free atoms' orbitals, made orthogonal by Löwdin's method, and our own script averages over energy, so counts and shares are approximate.", "A shell's centre is the mean energy of the middle 80% of its filled states, over all its element's atoms, and its marks are the means around their 10% and 90% points. Its count includes its share of the bonds, so a formally empty shell has one too.", "Energies are from the Fermi level, and states are counted down to −12 eV. A shell may have gaps between its marks, so its centre is a mean and needn't be a level. Weight in a distant band can pull a mark far out, and the centre too.", "Densities of states are of both spins, and are converged to about 5%, except beside narrow peaks and in dips. Those at the Fermi level are averaged over about 0.1 eV, so beside a steep edge they take in its tail.", "The rest of the states lies in shells that aren't named, such as most elements' outer s, or in no orbital, as between the atoms. Most metals' empty p shells aren't projected on, so their neighbours' counts and shares take in part of that weight.", "These states are calculated without spin–orbit coupling, which would split Pt 5d.", "The remaining notes are on the crystal's structure and ground state.", "r²SCAN puts the magnetic metals Cr, Fe and Co too low in energy beside many of their compounds, so one that has been made can seem unstable, most of all where that element is among its competing phases.", "r²SCAN can give a metal moments that are too large, or that the real one lacks, and can choose the wrong order."], "structure": {"cell": {"a": 13.42, "b": 3.725, "c": 5.767, "beta": 103.47}, "sites": [["Fe", "4i", 0.0984, 0, 0.4491], ["Ni", "2a", 0, 0, 0], ["Ni", "4i", 0.2719, 0, 0.3756], ["Ni", "4i", 0.3631, 0, 0.8102], ["Pt", "4i", 0.183, 0, 0.9036], ["Pt", "4i", 0.4584, 0, 0.2677]], "relaxed_in": "r²SCAN", "starting_structure": "a calculated one from the Alexandria database"}, "values": {"filled_shells": {"Fe 3d": {"electrons_per_atom": 6.5, "centre_eV": -3.62, "lower_mark_eV": -5.6, "upper_mark_eV": -1.2}, "Ni 3d": {"electrons_per_atom": 8.8, "centre_eV": -2.12, "lower_mark_eV": -4.3, "upper_mark_eV": -0.7}, "Pt 5d": {"electrons_per_atom": 9.0, "centre_eV": -3.83, "lower_mark_eV": -6.1, "upper_mark_eV": -1.1}}, "states_at_the_fermi_level_per_eV_per_atom": 0.83, "mean_states_per_eV_per_atom_in_ranges_from_the_fermi_level": {"−1.5 to 0 eV": 1.46, "−0.3 to 0 eV": 0.79, "0 to 0.3 eV": 0.74, "0 to 1.5 eV": 0.83}, "shares_at_the_fermi_level_percent": {"Ni 3d": 53, "Pt 5d": 23, "Fe 3d": 12, "the rest": 11}, "states_at_the_fermi_level_per_eV_per_atom_of_its_element": {"Fe 3d": 0.57, "Ni 3d": 0.98, "Pt 5d": 0.53}}, "ground_state": {"method": "r²SCAN", "program": "our DFT code", "energy_above_hull_meV_per_atom": 63, "magnetic_order": "ferromagnetic"}, "notes_on_the_results": {"notes": ["Within 1.5 eV of the Fermi level the density of states, per eV and atom and averaged over about 0.1 eV, is highest (2.32) at −1.25 eV. Within 1.5 eV of the Fermi level it is lowest (0.49) at the upper end of that range."]}, "run_times": {"this_property": ["Our DFT code, r²SCAN single point with density of states (11 atoms, 700 k-points, 3,888-point k-mesh for the density of states, spin-polarised): 4.2 min on 16 vCPUs (Intel Xeon)."]}}